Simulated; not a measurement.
{"formula": "Ti5Fe4Zn", "space_group": "P4/mmm", "property": "magnetic ground state among collinear orders", "method": {"name": "r²SCAN", "program": "dft", "known_error": "On metals of V to Ni other than oxides and halides in our tests, it told rightly whether a magnet has a net moment or is an antiferromagnet in 82 of 96, made strong magnets' net moments 14% too large on average, and gave moments to 13 of 22 that have no magnetic order. Its competing phases and elements may have used any of our builds. Put on one zero, their energies agreed within 0.13 meV per atom in nine of ten, but about one magnetic run in fifty ended in another state."}, "notes": ["The moments are spins alone, and a site's is that within a sphere whose radius is about 0.4 of its atom's shortest bond.", "A label such as Ti2 counts that element's sites, in the structure's order.", "r²SCAN puts the magnetic metals Cr, Fe and Co too low in energy beside many of their compounds, so one that has been made can seem unstable, most of all where that element is among its competing phases.", "Plain r²SCAN's moments in the antiferromagnetic metals that we tested were about right where the measured ones are large, but 1 to 2 μB too high where those are about 2 μB or less. Plain r²SCAN also gives moments, small or large, to many metals that have no magnetic order."], "caution": "Some of these results are doubtful; see the notes after them.", "values": {"magnetic_order": "antiferromagnetic", "kind_of_order_is_decided_in_this_method": true, "net_moment_μB_per_formula_unit": 0.0, "site_moments_μB": {"Ti2": [0.38, -0.38], "Ti3": [0.5, -0.5], "Fe1": [0.18, -0.18], "Fe2": [1.33, -1.33]}, "list_of_orders": [{"order": "spins opposed in all of the Fe2–Ti3 pairs at 2.54 Å, all of the Fe1–Ti2 pairs at 2.59 Å, all of the Fe1–Ti1 pairs at 2.60 Å, none of the Ti1–Ti2 pairs at 2.95 Å, none of the Fe1–Fe2 pairs at 3.00 Å and none of the Ti3–Ti3 pairs at 3.35 Å (0.6 to 0.8 μB on Ti and 1.7 μB on Fe)", "energy_meV_per_magnetic_atom": 0}, {"order": "spins opposed in all of the Fe2–Ti3 pairs at 2.54 Å, all of the Fe1–Ti2 pairs at 2.59 Å, all of the Fe1–Ti1 pairs at 2.60 Å, none of the Ti1–Ti2 pairs at 2.95 Å, none of the Fe1–Fe2 pairs at 3.00 Å and all of the Ti3–Ti3 pairs at 3.35 Å (0.5 to 0.8 μB on Ti and 1.7 μB on Fe)", "energy_meV_per_magnetic_atom": 5.1}, {"order": "the ground state's order (spins opposed in all of the Fe2–Ti3 pairs at 2.54 Å, all of the Fe1–Ti2 pairs at 2.59 Å, none of the Fe1–Fe2 pairs at 3.00 Å and all of the Ti3–Ti3 pairs at 3.35 Å)", "energy_meV_per_magnetic_atom": 39}]}, "structure": {"cell": {"a": 2.973, "c": 15.136}, "sites": [["Ti", "1a", 0, 0, 0], ["Ti", "2g", 0, 0, 0.1934], ["Ti", "2g", 0, 0, 0.3863], ["Fe", "2h", 0.5, 0.5, 0.0964], ["Fe", "2h", 0.5, 0.5, 0.2922], ["Zn", "1d", 0.5, 0.5, 0.5]], "relaxed_in": "r²SCAN", "starting_structure": "a calculated one from the Alexandria database"}, "ground_state": {"method": "r²SCAN", "program": "dft", "energy_above_hull_meV_per_atom": 17}, "notes_on_the_results": {"notes": ["By their coarse meshes of k-points, the list's energies can be several meV off.", "Spins are parallel out to 5.95 Å, and opposed in all of the Fe2–Fe2 pairs at 6.29 Å and in none at 6.65 Å. That leaves out the Fe atoms with smaller moments. The spins form alternating (001) layers, 6.3 to 8.8 Å apart.", "This is the lowest state found from 63 collinear starts. The list's distances and energies, per magnetic atom, are from rougher runs with fewer k-points, on the structure relaxed from parallel spins. With the two compared states relaxed and with the full k-points, this state lies 4.0 meV per magnetic atom below the state that parallel spins led to. The order that is lowest in the list ends 4.0 meV per magnetic atom above this one. Some spins of a parallel start turned over by themselves, so there is no relaxed parallel state to compare with. The list leaves out further states, from +40 up. The atoms that count as magnetic here are half of the Fe.", "This order ends lower than in the list, after a relaxation that strains the crystal by up to 1.7% and shifts atoms by up to 0.08 Å."]}}